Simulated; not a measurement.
{"formula": "V9Ir", "space_group": "C2/m", "property": "optical response and colour of a metal", "method": {"name": "r²SCAN", "program": "dft", "known_error": "In our tests on 21 metals, its reflectance near 633 nm missed the measured one by 4 percentage points in the median, but by 19 to 28 in copper, TiN and AuAl₂, and in an earlier test by 38 in VN."}, "notes": ["The spectrum is that of independent particles, without local fields or spin–orbit coupling. The free electrons' damping isn't calculated, but taken as 0.1 eV. The transitions between bands are smeared by 0.1 eV, and their lifetimes, which would smooth peaks and dips, are left out.", "A reflectance is a flat surface's at normal incidence, and the colour is that of its mirror reflection in daylight. They and ε are means over polarisations. The film is free-standing and has that mean ε, and the sunlight is AM1.5G. The sphere is far smaller than the wavelength, and a value for a range is a mean over photon energy. The dip is the lowest clear local minimum from 390 to 750 nm, and its place is only rough.", "The lowest plasmon is taken as the first energy at which ε₁ rises through zero with an ε₂ under 2, or under 5 if that zero is sharp. The strongest peak of energy loss can lie far higher. Over 8 eV ε₁ often grazes zero, so the plasmon can be many eV wide, and another zero could have counted. Its energy hasn't been tested against measurement."], "values": {"unscreened_plasma_energy_of_free_electrons_eV": 4.79, "least_unscreened_plasma_energy_over_polarisations_eV": 4.52, "polarisation_of_plasmon_and_onset": "in the direction in which the crystal conducts best", "lowest_plasmon_eV": 10.89, "interband_onset_eV": null, "reflectance_percent": {"450 nm": 53, "550 nm": 57, "633 nm": 60, "650 nm": 60}, "permittivity_at_633_nm": {"ε1": -1.7, "ε2": 28}, "dip_in_reflectance": {"wavelength_nm": 440, "reflectance_percent": 53}, "interband_ε2": {"0.5 eV": 103, "0.75 eV": 40, "1 eV": 34, "1.25 eV": 33, "1.5 eV": 33, "2 eV": 27, "3 eV": 25, "5 eV": 8.9}, "plasmonic_quality_−ε1/ε2_at_633_nm": 0.06, "colour_CIELAB": {"L*": 80, "a*": 1, "b*": 3, "C*": 3}, "sunlight_absorbed_by_an_opaque_piece_percent": 36, "daylight_through_a_10_nm_film_percent": 17, "width_of_hyperbolic_range_eV": 0.0, "absorption_of_a_small_sphere_in_water_um2_per_um3": {"400 to 700 nm": 10, "700 to 1350 nm": 4.2}, "mean_interband_ε2_from_800_to_2500_nm": 41}, "structure": {"cell": {"a": 12.595, "b": 4.237, "c": 5.163, "beta": 106.27}, "sites": [["V", "2a", 0, 0, 0], ["V", "4i", 0.2029, 0, 0.3009], ["V", "4i", 0.2028, 0, 0.8027], ["V", "4i", 0.3981, 0, 0.6019], ["V", "4i", 0.4003, 0, 0.0942], ["Ir", "2c", 0, 0, 0.5]], "relaxed_in": "r²SCAN", "starting_structure": "a guess, made by putting other elements into another crystal's structure, and relaxing or resizing it with learned potentials"}, "ground_state": {"method": "r²SCAN", "program": "dft", "energy_above_hull_meV_per_atom": 0, "magnetic_order": "none"}, "notes_on_the_results": {"notes": ["The free electrons' plasma energy is 4.79 eV (5.2 at 46° from a, 4.6 at 29° from c and 4.5 along b). The plasmon is given for light polarised in the direction in which the crystal conducts best. That polarisation's ε₁ first rises through zero at 2.37 eV, but with an ε₂ of 25 that is too damped to count as a plasmon. The lowest zero that is sharp, or has little loss, is the plasmon at 10.89 eV.", "Up to 8 eV, the mean ε₂ of the transitions between bands has a local peak of 29 at 3.5 eV. For light polarised in the direction in which the crystal conducts best, the ε₂ of the transitions between bands is already over 1 at 0.3 eV, the lowest energy that is looked at, so no onset is given. A clear window, in which it stays under 1 just above the plasmon, is looked for only where the plasmon lies under 5 eV.", "At 633 nm, by axis, ε is −3.5 + 26i at 34° from c, −1.9 + 29i at 50° from a and 0.50 + 28i along b. Depending on the polarisation, the reflectance runs from 58 to 61%, a contrast of 2 points by the unrounded values.", "The absorption of a small sphere of it in water has no strong, clear peak between 0.5 and 5 eV, but rises to 42 μm² per μm³ by 5 eV. The sphere's plasmon needs ε₁ near −3.5 and a small ε₂.", "From 1.73 eV to 2.41 eV, ε₁ is negative for one polarisation and positive for another, and that is the widest of several such stretches. But to count as hyperbolic it has to be larger in size than ε₂ in both, and no such range is 0.05 eV wide. Within that stretch it comes nearest at 2.19 eV, where ε is −1.1 + 25i nearly perpendicular to the bc plane and 1.1 + 25i along b."]}, "run_times": {"this_property": ["r²SCAN single point with independent-particle optics (10 atoms, 480 k-points, 92 empty bands): 21 min on 16 vCPUs (AMD EPYC)."]}}